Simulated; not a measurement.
{"formula": "FePt", "space_group": "P4/mmm", "property": "dilute substitutional solute", "of": {"solute": "Ir"}, "method": {"name": "r²SCAN supercell, relaxed in a fixed cell and corrected for its strain", "program": "dft", "known_error": "In pure non-magnetic metals, plain r²SCAN missed 22 measured heats of solution by 0.13 eV on average and up to 0.5, 32 changes of volume by 0.6 Å³ and up to 3.8, with transition metals' the worst, and 18 bindings with a vacancy by 0.07 eV and up to 0.2, and all three heats at saturation were 0.3 to 0.7 eV too high; no compound was checked; no magnet was checked in this functional."}, "notes": ["Those differ slightly, which adds to the error of any difference between the runs, and can by itself fail a check.", "One atom of Ir took the place of one of Pt or Fe in a ferromagnetic supercell of 64 atoms that repeats every 10.7 Å, and the atoms were relaxed in the fixed cell. Each of two unlike sites was calculated.", "No site between the atoms was calculated. Each relaxation kept its starting symmetry, so a lower form with less would have been missed. Zero-point motion and the entropy of vibrations are left out.", "The values leave out spin–orbit coupling.", "The remaining notes are on the crystal's structure and ground state.", "r²SCAN can give a metal moments that are too large, or that the real one lacks, and can choose the wrong order."], "structure": {"cell": {"a": 2.732, "c": 3.726}, "sites": [["Fe", "1a", 0, 0, 0], ["Pt", "1d", 0.5, 0.5, 0.5]], "relaxed_in": "r²SCAN", "starting_structure": "a measured one from the Crystallography Open Database"}, "values": {"replaces": "Pt", "heat_of_solution_from_its_element_eV": 0.02, "chemical_potential_of_the_replaced_atom_for_that_heat_from_its_element_eV": -0.61, "replaces_at_saturation": "Fe", "heat_of_solution_at_saturation_eV": 0.26, "change_of_volume_Å3_per_solute_atom": -0.8, "solute_moment_μB": 0.6}, "ground_state": {"method": "r²SCAN", "program": "dft", "energy_above_hull_meV_per_atom": 0, "magnetic_order": "ferromagnetic"}, "notes_on_the_results": {"notes": ["Its heat of solution on Pt is 0.02 eV, counted from fcc Ir (space group Fm-3m). That is for the growth of the host that favours the solute most, with a chemical potential, counted from the element at 0 K, of −0.61 eV for Pt, in equilibrium with solid Fe₃Pt from Alexandria. It would be 0.24 eV on Fe, in the growth that favours each. So those differences aren't site preferences. In a growth in which the host is poorest in Pt, the Ir prefers the site of Pt to that of Fe by 0.57 eV. In a growth in which the host is poorest in Fe, the Ir prefers the site of Fe to that of Pt by 0.15 eV. At saturation the heat on Fe is 0.26 eV, with chemical potentials, counted from the elements at 0 K, of −0.02 eV for Ir and −0.43 eV for Fe, in equilibrium with solid FeIr₇ from Alexandria and solid FePt₃ from the Materials Project. That heat depends on how stable solid FeIr₇ really is, for which only a predicted structure was used. The higher that is, the less dissolves.", "Relaxing moves the nearest atoms: 8 Fe by 0.02 Å inwards on average; 4 Pt by 0.01 Å outwards on average. By the cell's stress and the host's bulk modulus, each atom of Ir would shrink the crystal by 0.8 Å³, or 5% of a mean atom's volume. The Ir has a moment of 0.64 μB, along the host's. It changes the crystal's net moment by +0.14 μB."]}, "run_times": {"this_property": ["Choice of a supercell: 3 s on 16 vCPUs (Intel Xeon).", "r²SCAN single point, 3 runs (2 atoms, 6,144 k-points, spin-polarised): 12 to 16 s each on 4 vCPUs (AMD EPYC), summing to 43 s.", "r²SCAN single point, 5 runs (64 atoms, spin-polarised): from 52 s (16 k-points) to 4.8 min (192 k-points) on 16 vCPUs (AMD EPYC), summing to 13 min.", "r²SCAN relaxation in a fixed cell, 5 runs (64 atoms, 16 k-points, spin-polarised): from 36 s (4 steps) to 1.9 min (7 steps) on 16 vCPUs (AMD EPYC), summing to 5.7 min.", "r²SCAN single point, 2 runs (64 atoms, 16 k-points, spin-polarised): 2.6 to 2.7 min each on 16 vCPUs (AMD EPYC).", "Together these used 6.5 vCPU-hours.", "Its runs, timed or not, include those on the perfect crystal, but not any shared ones behind its elements' energies and its competing phases."]}}